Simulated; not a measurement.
{"formula": "La2ScPt3Ga4", "space_group": "P-4m2", "property": "relaxed structure and formation energy", "method": {"name": "r²SCAN", "program": "dft", "known_error": "On alloys and other crystals with few anions or none in our tests, it missed measured formation enthalpies by 0.05 eV per atom and volumes by 1.5% on average. Its competing phases and elements may have used any of our builds. Put on one zero, their energies agreed within 0.13 meV per atom in nine of ten, but about one magnetic run in fifty ended in another state."}, "notes": ["A learned potential took the relaxation's first steps, and DFT finished it. No distortion of lower symmetry was looked for, except any that an order of spins or orbitals brings, so the crystal may be unstable against one.", "The values with spin–orbit coupling rest on a further run, with no atom moved. All the others leave it out.", "The hull is built from a list of measured and predicted phases of these elements, in the same method. Most of those were relaxed by a learned potential and then loosely by DFT, which in a few left the potential's cell as it was.", "In our tests the cohesive energies of 22 transition metals missed by 0.4 eV per atom on average, and a compound carries its elements' errors in proportion.", "The states at the Fermi level are averaged over about 0.1 eV.", "A label such as Pt1 counts that element's sites, in the structure's order.", "The formation energy is relative to double hcp La, hcp Sc (ferromagnetic in r²SCAN, unlike the real metal; the moments lower that metal by about 40 meV per Sc atom), fcc Pt and α-Ga.", "Our list of phases has no other structure of this formula, so none was compared."], "structure": {"cell": {"a": 4.267, "c": 11.187}, "sites": [["La", "2g", 0, 0.5, 0.2638], ["Sc", "1a", 0, 0, 0], ["Pt", "1b", 0.5, 0.5, 0], ["Pt", "2g", 0, 0.5, 0.6251], ["Ga", "1c", 0.5, 0.5, 0.5], ["Ga", "1d", 0, 0, 0.5], ["Ga", "2g", 0, 0.5, 0.8479]], "relaxed_in": "r²SCAN", "before_relaxation": {"source": "a calculated one from the Alexandria database", "space_group": "P-4m2", "cell": {"a": 4.266, "c": 11.372}, "sites": [["La", "2g", 0, 0.5, 0.2645], ["Sc", "1a", 0, 0, 0], ["Pt", "1b", 0.5, 0.5, 0], ["Pt", "2g", 0, 0.5, 0.6272], ["Ga", "1c", 0.5, 0.5, 0.5], ["Ga", "1d", 0, 0, 0.5], ["Ga", "2g", 0, 0.5, 0.8482]]}}, "values": {"formation_energy_eV_per_atom": -0.999, "energy_above_hull_meV_per_atom": 98, "cohesive_energy_eV_per_atom": 5.03, "band_gap_eV": 0.0, "states_at_fermi_level_per_eV_per_atom": 0.6, "unenhanced_sommerfeld_coefficient_mJ_per_K2_per_mol_of_atoms": 1.41, "density_g_per_cm3": 9.67, "volume_Å3_per_atom": 20.37, "magnetic_order": "none", "formation_energy_with_spin_orbit_eV_per_atom": -0.99, "band_gap_with_spin_orbit_eV": 0.0, "states_at_fermi_level_with_spin_orbit_per_eV_per_atom": 0.61, "dimensions_of_bonding": 3, "is_polar": false, "nearest_neighbours_Å": {"Pt–Ga": 2.49, "Sc–Ga": 2.73, "La–Pt": 3.26}, "neighbours": {"La": "6 Pt (4 at 3.26 and 2 at 3.64 Å), 8 Ga (4 at 3.27 and 4 at 3.40 Å) and 2 Sc at 3.64 Å", "Sc": "4 Ga at 2.73 Å, 4 Pt at 3.02 Å and 4 La at 3.64 Å [distorted cuboctahedron]", "Pt1": "4 Ga at 2.73 Å, 4 Sc at 3.02 Å and 4 La at 3.64 Å [distorted cuboctahedron]", "Pt2": "5 Ga (1 at 2.49 and 4 at 2.55 Å) and 4 La at 3.26 Å", "Ga1 and Ga2": "4 Pt at 2.55 Å, 4 Ga at 3.02 Å and 4 La at 3.40 Å [distorted cuboctahedron]", "Ga3": "3 Pt (1 at 2.49 and 2 at 2.73 Å), 2 Sc at 2.73 Å and 4 La at 3.27 Å"}, "lowest_mixture_of_other_formulas": [{"formula": "LaScPt2Ga2", "space_group": "P-3m1", "share_of_atoms": 0.6, "formation_energy_eV_per_atom": -1.153, "structure_is_from": "Alexandria"}, {"formula": "LaPtGa2", "space_group": "Cmcm", "share_of_atoms": 0.4, "formation_energy_eV_per_atom": -1.013, "structure_is_by_analogy": true}], "energy_above_that_mixture_meV_per_atom": 98}, "notes_on_the_results": {"notes": ["No lower state came from starting with parallel spins."]}, "run_times": {"relaxation_and_ground_state": ["The learned potential PET-MAD, first guess at the structure, which DFT may not use (10 atoms): 18 s on 4 vCPUs (Intel Xeon).", "r²SCAN single point, 5 runs (10 atoms): from 11 s (144 k-points, light settings) to 26 s (432 k-points) on 4 vCPUs (AMD EPYC), summing to 97 s.", "r²SCAN relaxation (10 atoms, 196 k-points, 6 steps): 15 s on 16 vCPUs (AMD EPYC).", "r²SCAN single point with band energies (10 atoms, 256 k-points, bands at 121 k-points): 9 s on 16 vCPUs (AMD EPYC).", "r²SCAN single point with density of states (10 atoms, 147 k-points, 1,176-point k-mesh for the density of states): 13 s on 16 vCPUs (AMD EPYC).", "r²SCAN+SOC single point with density of states (10 atoms, 147 k-points, 1,176-point k-mesh for the density of states): 58 s on 16 vCPUs (AMD EPYC).", "Together these used 33 vCPU-minutes."]}}